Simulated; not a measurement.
{"property": "adsorption energy", "adsorbate": "O3", "adsorbate_name": "ozone", "adsorbate_formula": "O3", "surface": "bare monoclinic ZrO₂(-111)", "series": ["Adsorption of oxidants on bare monoclinic ZrO₂(-111), changing the oxidant", "Adsorption of O3 on bare oxides, changing the oxide", "Adsorption of O3 on monoclinic ZrO₂(-111), changing how the surface is ended"], "definition": "The energy of the slab with one adsorbate, less those of the relaxed clean slab and the free adsorbate, so that a negative one means binding. It has no zero-point, thermal or spin–orbit term.", "method": "Plane-wave PAW DFT, with a dipole correction and Gaussian smearing of 0.01 eV, extrapolated to none. r²SCAN+rVV10 relaxed the slabs at a cutoff of 570 eV with the Γ point. rev-vdW-DF2, RPBE-D3, HSE06-D3 and ωB97M-V are self-consistent single points on those structures, at 510 eV (570 for ωB97M-V). D3 is the dftd3 library's, with zero damping for RPBE and Becke–Johnson damping for HSE06. The free adsorbate is in a box, at Γ. The DFT code's cutoffs are the middle of a smooth edge, and its single points have its search for lower electronic states. The slab's runs have no spin, and that with the adsorbate was tested for a magnetic state.", "slab": "The slab was cut from the bulk crystal, with 3 trilayers, of which the lowest is held. Its back is bare and relaxed. Its cell has 72 O and 36 Zr, and one adsorbate on one side, which is 0.75 per nm².", "search": "The learned potential PET-MAD with D3 proposed poses from 80 starts and 24 further moves. DFT took a few steps in 10 trials, and went on to relax 2. The search was for the whole molecule, and didn't look for its reactions, whose products may lie much lower. Starts were put in contact, so a barrier may lie between the gas and a structure here.", "known_errors": "Against 25 measured energies of small molecules on bare MgO, TiO₂ and ZnO, r²SCAN+rVV10 passed our check. It missed them by 0.12 eV on average (20% of their mean), always binding too strongly, and changes between like cases by 0.08 eV (23%). The other methods' errors in the energies were 9% in rev-vdW-DF2, 17% in RPBE-D3, 24% in HSE06-D3 and 19% in ωB97M-V. In 76 adsorptions of molecules on silicon and, less often, its oxide and nitride, mostly weak ones, the mean differences from our values corrected to CCSD(T) were 8% (0.05 eV) for r²SCAN+rVV10, 10% for rev-vdW-DF2, 12% for ωB97M-V, 15% for RPBE-D3 and 17% for HSE06-D3. In 70 random cases, two searches that were at least as thorough as this one differed by over 0.05 eV in five (by up to 1.2 eV, or about 50%), and in a sixth only one of them found a minimum with the molecule whole. So a lower structure is missed in a few per cent or more. In 25 cases, 1.3 to 2 times the area moved the energy by 0.02 eV on average (1%), and 0.19 at most. In 27 cases on nine crystalline faces, a slab half as thick again moved it by 0.01 eV on average (1%) and 0.08 at most, but on rutile TiO₂(110) the thickness moved it by up to 0.3 eV (12%).", "adsorption_energy_eV": {"r²SCAN+rVV10": -1.21, "rev-vdW-DF2": -0.87, "RPBE-D3": -0.24, "HSE06-D3": -1.01, "ωB97M-V": -1.41}, "agreement": "The 5 functionals agree on the sign. They span 1.17 eV, or 97% of r²SCAN+rVV10's value.", "in_r²SCAN+rVV10": {"geometry": {"about": "A bond here is a distance within 0.4 Å of the sum of two covalent radii, or 0.3 Å with H.", "binding": "1 of its O is bonded to 2 Zr of the surface; 1 of its O is bonded to 1 O of the surface; 1 of its O is bonded to 1 Zr of the surface.", "bonds_to_the_surface": {"adsorbate O (which had bonds to 1 O) to surface Zr (which had bonds to 6 O)": {"ang": [2.25], "bond_index_ICOBI": [0.41]}, "adsorbate O (which had bonds to 1 O) to surface Zr (which had bonds to 7 O)": {"ang": [2.46], "bond_index_ICOBI": [0.28]}, "adsorbate O (which had bonds to 1 O) to surface O (which had bonds to 2 Zr)": {"ang": [1.46], "bond_index_ICOBI": [0.92]}, "adsorbate O (which had bonds to 2 O) to surface Zr (which had bonds to 6 O)": {"ang": [2.7], "bond_index_ICOBI": [0.13]}}, "height_of_its_lowest_O_over_the_outermost_O_ang": 0.2, "its_most_changed_bonds_free_and_adsorbed_ang": {"O–O": [[1.257, 1.454], [1.257, 1.381]]}, "angles_free_and_adsorbed_deg": {"at its bonded O": [[118.2], [106.1]]}, "largest_move_in_the_slab_but_for_H_ang": {"O": 0.83}, "shortest_distance_to_its_periodic_images_ang": 10.27}, "parts_of_the_energy_eV": {"straining_the_slab": 2.06, "straining_the_adsorbate": 1.16, "joining_the_two_in_those_shapes": -4.43}, "rVV10's_term_within_the_whole_eV": -0.32, "bader_charges_e": {"net_on_the_adsorbate's_atoms": -0.75, "at_its_closest_bonds_before_and_after": {"surface Zr (which had bonds to 7 O)": [2.65, 2.66], "adsorbate O (which had bonds to 1 O)": [-0.12, -0.64], "surface O (which had bonds to 2 Zr)": [-1.21, -0.72], "adsorbate O (which had bonds to 2 O)": [0.23, -0.11]}}, "dipole_of_the_free_adsorbate_debye": 0.65, "shift_of_the_vacuum_level_on_adsorption_eV": 0.1, "vibrations": {"about": "Harmonic and unscaled. The slab is fixed but for atoms bonded to the adsorbate (unless 6.5 or more times as heavy as their partner), so some modes are partly the slab's. The zero-point change is with all of it fixed. The adsorbed list has only modes with over 12% of their kinetic energy on the adsorbate. Modes against the surface are rough, and those under 100 cm⁻¹ aren't listed.", "free_per_cm": [1244, 1152, 749], "adsorbed_per_cm": [928, 776, 649, 594, 508, 414, 363, 338, 279, 242, 236, 229, 204, 187, 163, 123], "change_of_zero_point_energy_on_adsorption_eV": 0.06}, "other_relaxed_structures": [{"binding": "2 of its O are each bonded to 1 Zr of the surface.", "closest_bonds": ["adsorbate O (which had bonds to 1 O) to surface Zr (which had bonds to 6 O), 2.39 Å", "adsorbate O (which had bonds to 1 O) to surface Zr (which had bonds to 6 O), 2.40 Å"], "energy_from_the_same_zero_eV": -1.03}], "structure": {"about": "In Å, from the slab's nearest atom, with z along the outward normal.", "cell_ang": [[11.97, 0.0, 0.0], [-4.981, 11.115, 0.0], [0.0, 0.0, 26.0]], "adsorbate": ["O 1.08 -2.50 0.13", "O -0.26 -2.21 0.61", "O -0.22 -0.92 1.11"], "nearest_atoms_of_the_slab": ["O 0.00 0.00 0.00", "Zr 1.08 -4.06 -1.49", "Zr 1.25 -0.79 -1.63", "O -0.21 -2.19 -2.03", "Zr -2.04 -2.81 -1.32", "O 2.36 -2.54 -2.27", "O 3.08 -0.74 -0.59", "O -0.81 -4.52 -0.97", "O 3.05 -4.54 -0.69", "O -2.67 -0.74 -0.66", "Zr -1.58 1.13 -1.08", "Zr 4.22 -2.65 -0.97"]}}, "orbital_levels_from_the_vacuum_eV": {"about": "A thin slab's edges differ from a thick crystal's, and may be those of either face. An empty level within 1.2 eV of the vacuum is left out.", "r²SCAN+rVV10": {"clean_slab_over_the_whole_zone": {"highest_filled": -6.85, "lowest_empty": -2.74}, "free_adsorbate": {"highest_filled": -8.2, "lowest_empty": -6.0}, "with_the_adsorbate_on_the_mesh": {"highest_filled": -6.95, "lowest_empty": -2.86, "shares_of_those_on_the_adsorbate": [0.68, 0.1]}}, "HSE06": {"clean_slab_over_the_whole_zone": {"highest_filled": -7.54, "lowest_empty": -2.34}, "free_adsorbate": {"highest_filled": -9.38, "lowest_empty": -5.45}, "with_the_adsorbate_on_the_mesh": {"highest_filled": -7.69, "lowest_empty": -2.45, "shares_of_those_on_the_adsorbate": [0.0, 0.01]}}}, "runs_below": "They are those on the slab with its adsorbate, and any that ran out of memory. The references' had like inputs, and are left out with their warnings. The first steps were stopped after six on purpose, which the DFT code can call a failure.", "run_times": ["search for poses with the learned potential PET-MAD-S 1.6.0 and D3 (111 atoms): 1,064 s on 16 vCPUs (AMD EPYC).", "r²SCAN+rVV10 first steps from several poses in the DFT code, 3 runs (111 atoms): 192 to 384 s each on 8 vCPUs (AMD EPYC).", "r²SCAN+rVV10 relaxation, 2 runs (111 atoms): 97 to 169 s each on 8 vCPUs (AMD EPYC).", "r²SCAN+rVV10 forces at displaced structures, for vibrations, in the DFT code (111 atoms): 919 s on 8 vCPUs (AMD EPYC).", "r²SCAN+rVV10 single point, 2 runs (111 atoms): 288 to 673 s each on 8 vCPUs (AMD EPYC).", "rev-vdW-DF2 and RPBE single points (111 atoms): 53 s on 8 vCPUs (AMD EPYC).", "HSE06 single point (111 atoms): 15 s on one H200.", "ωB97M-V single point (111 atoms): 30 s on one H200."]}